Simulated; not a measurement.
{"formula": "C7H13FeNO9", "space_group": "P-1", "property": "Bader charges", "method": {"name": "r²SCAN+U+rVV10 (U = 2.5 eV on Fe), with Bader's analysis of the density", "program": "our DFT code", "known_error": "In our tests on over 100 crystals, our DFT code's and VASP's mean charges of an element differed by 0.01 e in the median, and by about 0.3 e at most, in perchlorates, where our DFT code's match a calculation with all the electrons."}, "notes": ["Sites are numbered by element in the order of the structure's list, and are given only where an element's atoms differ by 0.05 e or more.", "A Bader charge is not an oxidation state: in a salt it's usually smaller, and in an alloy it also counts how the atoms share the space.", "Our own script averages the atoms' charges, and gives any maximum of the density on a bond between two like atoms of a non-metal or metalloid to those atoms.", "The remaining notes are on the crystal's structure and ground state.", "In our tests on oxides, the gap in r²SCAN with a U missed measured ones by 0.5 eV on average, and was about as often too wide as too narrow.", "r²SCAN+U+rVV10 can choose the wrong magnetic order, or give one to a crystal that really has none."], "caution": "The crystal's structure or ground state is in some doubt; see the notes after the results.", "values": {"mean_charges_e": {"N": -1.34, "H": 0.51, "Fe": 1.54, "C": 0.65, "O": -1.26}, "charges_of_unlike_sites_e": {"H1": 0.13, "H2": 0.62, "H3": 0.61, "H4": 0.12, "H5": 0.64, "H6": 0.62, "H7": 0.64, "H8": 0.1, "H9": 0.63, "H10": 0.62, "H11": 0.65, "H12": 0.63, "H13": 0.63, "C1": 0.5, "C2": 0.01, "C3": 1.73, "C4": -0.01, "C5": 0.56, "C6": -0.02, "C7": 1.75, "O1": -1.22, "O2": -1.28, "O3": -1.27, "O4": -1.27, "O5": -1.28, "O6": -1.22, "O7": -1.28, "O8": -1.28, "O9": -1.29}, "mean_basin_volumes_Å3": {"N": 13.2, "H": 2.7, "Fe": 9.7, "C": 8.1, "O": 16.6}}, "structure": {"cell": {"a": 6.989, "b": 9.016, "c": 8.962, "alpha": 89.27, "beta": 99.72, "gamma": 107.84}, "sites": [["N", "2i", 0.1031, 0.2483, 0.9666], ["H", "2i", 0.01, 0.5459, 0.3334], ["H", "2i", -0.0702, 0.1417, 0.302], ["H", "2i", 0.0677, 0.772, 0.5518], ["H", "2i", 0.2276, 0.672, 0.8381], ["H", "2i", 0.202, 0.1466, 0.4963], ["H", "2i", 0.3548, 0.566, 0.4464], ["H", "2i", 0.3479, 0.049, 0.8759], ["H", "2i", 0.2854, 0.336, 0.1722], ["H", "2i", 0.304, 0.8889, 0.9539], ["H", "2i", 0.3845, 0.4927, 0.6058], ["H", "2i", 0.4224, 0.7387, 0.6338], ["H", "2i", 0.3807, 0.2141, 0.6349], ["H", "2i", 0.4024, 0.1233, 0.265], ["Fe", "1a", 0, 0, 0], ["Fe", "1f", 0.5, 0, 0.5], ["C", "2i", 0.0186, 0.2817, 0.8287], ["C", "2i", 0.0599, 0.4322, 0.7784], ["C", "2i", 0.1337, 0.8539, 0.2635], ["C", "2i", 0.1912, 0.5534, 0.875], ["C", "2i", 0.2255, 0.3654, 0.0599], ["C", "2i", 0.273, 0.5209, 0.0196], ["C", "2i", 0.4048, 0.6503, 0.1311], ["O", "2i", 0.021, 0.2175, 0.3794], ["O", "2i", 0.1582, -0.0115, 0.2099], ["O", "2i", 0.2366, 0.9573, 0.8954], ["O", "2i", 0.2326, 0.8281, 0.3853], ["O", "2i", 0.3052, 0.1192, 0.5712], ["O", "2i", 0.3264, 0.5657, 0.5487], ["O", "2i", 0.433, 0.7878, 0.0892], ["O", "2i", 0.4579, 0.8462, 0.6787], ["O", "2i", 0.4772, 0.6137, 0.2602]], "relaxed_in": "r²SCAN+U+rVV10 (U = 2.5 eV on Fe)", "starting_structure": "a measured one from the Crystallography Open Database"}, "ground_state": {"method": "r²SCAN+U+rVV10", "program": "our DFT code", "energy_above_hull_meV_per_atom": 100, "magnetic_order": "ferrimagnetic", "kind_of_order_is_decided_in_this_method": false}, "notes_on_the_results": {"notes": ["The remaining notes are on the crystal's structure and ground state.", "Its volume ends 7% smaller and its cell's c ends 8% shorter than in the measured structure from which it began. The calculation leaves out thermal and zero-point expansion.", "The magnetic order is undecided, since the lowest states are too close to rank with confidence. Its opposed Fe moments are equal, as in an antiferromagnet, and it counts as ferrimagnetic only because no symmetry relates their sites."]}, "run_times": {"this_property": ["Our DFT code, r²SCAN+U+rVV10 single point with Bader charges (62 atoms, 96 k-points, spin-polarised): 2.8 min on 16 vCPUs (AMD EPYC)."]}}